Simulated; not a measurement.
{"formula": "Ni2Pt7", "space_group": "P-31m", "property": "magnetic ground state among collinear orders", "method": {"name": "r²SCAN", "program": "dft", "known_error": "On metals of V to Ni other than oxides and halides in our tests, it told rightly whether a magnet has a net moment or is an antiferromagnet in 82 of 96, made strong magnets' net moments 14% too large on average, and gave moments to 13 of 22 that have no magnetic order. Its competing phases and elements may have used one too. Put on one zero, their energies agreed within 0.13 meV per atom in nine of ten, but about one magnetic run in fifty ended in another state."}, "notes": ["The moments are spins alone, and a site's is that within a sphere whose radius is about 0.4 of its atom's shortest bond.", "A label such as Pt1 counts that element's sites, in the structure's order.", "The values with spin–orbit coupling rest on a further run, with no atom moved and the spins started along c. All the others leave it out.", "r²SCAN can give a metal moments that are too large, or that the real one lacks, and can choose the wrong order."], "caution": "Some of these results are doubtful; see the notes after them.", "values": {"magnetic_order": "antiferromagnetic", "kind_of_order_is_decided_in_this_method": true, "net_moment_μB_per_formula_unit": 0.0, "site_moments_μB": {"Ni": [1.25, -1.25], "Pt1": [0.23, -0.23], "Pt2": [0.17, -0.17]}, "with_spin_orbit": {"sizes_of_spin_moments_μB": {"Ni": 1.21, "Pt": 0.15}}, "without_it_on_the_same_k_points": {"sizes_of_spin_moments_μB": {"Ni": 1.25, "Pt": 0.17}}, "list_of_orders": [{"order": "the ground state's order (spins opposed in none of the Ni–Ni pairs at 2.75 Å and all at 6.66 Å)", "energy_meV_per_magnetic_atom": -30}, {"order": "parallel spins", "energy_meV_per_magnetic_atom": 0}, {"order": "spins opposed in 2/3 of the Ni–Ni pairs at 2.75 Å and none at 6.66 Å", "energy_meV_per_magnetic_atom": 13.1}, {"order": "spins opposed in 1/3 of the Ni–Ni pairs at 2.75 Å and none at 6.66 Å", "energy_meV_per_magnetic_atom": 14.6}, {"order": "spins opposed in all of the Ni–Ni pairs at 2.75 Å and all at 6.66 Å", "energy_meV_per_magnetic_atom": 25}]}, "structure": {"cell": {"a": 4.765, "c": 6.664}, "sites": [["Ni", "2c", "1/3", "2/3", 0], ["Pt", "1a", 0, 0, 0], ["Pt", "6k", 0.3385, 0, 0.3215]], "relaxed_in": "r²SCAN", "starting_structure": "a calculated one from the Alexandria database"}, "ground_state": {"method": "r²SCAN", "program": "dft", "energy_above_hull_meV_per_atom": 0}, "notes_on_the_results": {"notes": ["By their coarse meshes of k-points, the list's energies can be several meV off.", "Spins are parallel out to 5.50 Å, and opposed in all of the Ni–Ni pairs at 6.66 Å and in all at 7.21 Å. The spins form alternating (001) layers, 6.7 Å apart.", "This is the lowest state found from nine collinear starts. The list's distances and energies, per Ni, are from rougher runs with fewer k-points, on the structure relaxed from parallel spins. With the two compared states relaxed and with the full k-points, this state lies 21 meV per Ni below parallel spins. The list leaves out further states, from +26 up."]}}